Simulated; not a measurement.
{"formula": "Ta3N5", "space_group": "Cmcm", "property": "a dopant's or impurity's charge states, levels and formation energy", "of": {"defect": "Sn on Ta's site", "site": ["Ta", "8f", 0, 0.1334]}, "series": ["Guests on Ta's site in Ta3N5 (Cmcm)", "Sn on Ta's site in different crystals"], "results": {"r²SCAN": {"method": {"name": "r²SCAN supercell at one k-point, searched from several starting structures in PBEsol, corrected for its size, and set against HSE06's band edges, with the energies of the states that are stable or nearly so from a larger supercell of 160 atoms", "program": "VASP 6.6.1 for the supercells and the alignment of the band edges, and our DFT code for the host's permittivities, gap in HSE06 and competing phases, with our own scripts for the search, the relaxations and the size correction", "known_error": "As it's run here, 23 levels of single acceptors were 0.20 eV from measured ones on average, or 48% of their mean depth, and mostly too deep. It gave no value for 1 more, which may be the harder ones. The tests of the method as it's run here weren't blind: the calculation, and our rules for which values count, were refined after results on those cases had been seen, though nothing was fitted to them. With earlier builds and no larger supercell, a blind test missed our pass mark on 15 acceptors, whose depths were 0.20 eV from measured ones on average (75% of the mean depth), and mostly too large. Formation energies were checked only for 8 interstitial 3d metals in Si, and were 0.43 eV (16%) from measured ones on average, and mostly too low.", "formation_energies": "They are VASP's, all raised by 0.01 eV, which is our DFT code's difference from it on single points at a charge of −1, each with its own elements. That is because VASP's PAW files here are lighter. At a charge of +3 the shifted energy still lies about 0.18 eV above our DFT code's."}, "values": {"host_band_gap_in_HSE06_eV": 2.27, "stable_charges": [3, -1], "transition_levels": [{"charges": "+3/-1", "above_valence_band_eV": 0.46, "below_conduction_band_eV": 1.81}], "formation_energy_with_fermi_level_at_valence_band_top_eV": {"+3": 2.82, "+2": 3.71, "-1": 4.65}, "formation_energy_with_fermi_level_in_mid_gap_eV": 3.51, "growth_for_these_energies": {"chemical_potentials_from_elements_at_0_K_eV": {"Sn": 0.0, "Ta": -1.74}, "in_equilibrium_with": ["elemental Sn", "solid Ta₃N₄ (structure from our own calculations)"]}}, "bader_charges": {"method": "Bader's partition of r²SCAN's density in our DFT code, on VASP's structures and spins, in units of e. They are usually much smaller than formal charges.", "by_the_cell's_charge": {"+3": {"guest": 2.29, "atom_that_it_replaces": 2.69, "nearest_neighbours": [{"element": "N", "count": 5, "mean_charge": -1.46, "in_the_perfect_crystal": -1.65}]}, "−1": {"guest": 2.31, "atom_that_it_replaces": 2.69, "nearest_neighbours": [{"element": "N", "count": 6, "mean_charge": -1.64, "in_the_perfect_crystal": -1.63}]}}}, "second_code": {"method": "Our DFT code repeated the stable states in r²SCAN as single points on VASP's structures and spins, with its own PAW files and its own energies of the elements. It then searched each for a lower electronic state, with the spin free and the atoms held. The structures, the band edges, any change in a larger supercell and any hydrogen-like estimate are taken from the first calculation, so those aren't checked.", "levels_above_valence_band": {"(+3/−1)": {"VASP_eV": 0.46, "dft_eV": 0.5, "difference_as_percent_of_the_gap": 1.9}}, "formation_energy_from_the_elements_in_mid_gap": {"VASP_eV": 5.25, "dft_eV": 5.25, "difference_as_percent": 0.1}, "search_by_charge": {"+3": "It found no state more than 0.05 eV lower.", "−1": "It found no state more than 0.05 eV lower."}}}, "HSE06": {"method": {"name": "HSE06 supercell at one k-point, with the atoms relaxed from where r²SCAN left them after a search in PBEsol, and corrected for its size, with r²SCAN's changes of energy in a larger supercell of 160 atoms", "program": "Our DFT code, after the semilocal runs in VASP 6.6.1, with our own scripts for the search, the relaxations and the size correction", "known_error": "As it's run here, 22 levels of single acceptors were 0.12 eV from measured ones on average, or 29% of their mean depth. It gave no value for 2 more, which may be the harder ones. The tests of the method as it's run here weren't blind: the calculation, and our rules for which values count, were refined after results on those cases had been seen, though nothing was fitted to them."}, "values": {"host_band_gap_eV": 2.27, "stable_charges": [3, -1], "transition_levels": [{"charges": "+3/-1", "below_conduction_band_eV": 1.63}]}}, "DD-RSH-CAM": {"method": {"name": "DD-RSH-CAM supercell at one k-point, with the atoms relaxed from where r²SCAN left them after a search in PBEsol, and corrected for its size, with r²SCAN's changes of energy in a larger supercell of 160 atoms", "program": "Our DFT code, after the semilocal runs in VASP 6.6.1, with our own scripts for the search, the relaxations and the size correction", "known_error": "As it's run here, 20 levels of single acceptors were 0.53 eV from measured ones on average, or 122% of their mean depth, and mostly too deep. We count that as a miss. It gave no value for 4 more, which may be the harder ones. The tests of the method as it's run here weren't blind: the calculation, and our rules for which values count, were refined after results on those cases had been seen, though nothing was fitted to them."}, "values": {"host_band_gap_eV": 2.31, "stable_charges": [3, -1], "transition_levels": [{"charges": "+3/-1", "above_valence_band_eV": 0.73, "below_conduction_band_eV": 1.58}]}}}, "formation_energy_from_the_elements_in_mid_gap": {"about": "The guest comes from its element at 0 K, and any atom that it replaces returns to its own, so no compound limits their chemical potentials. The Fermi level is in the middle of HSE06's gap, and each method has its own lowest charge there. The elements have r²SCAN's structures and magnetic orders in each method, but for weak moments and moves worth under 0.05 eV, and any change that r²SCAN found in a larger supercell is added in each. Unless it's noted otherwise, the r²SCAN and rev-vdW-DF2 values are VASP's, shifted by our DFT code's difference from it on single points in r²SCAN. The HSE06 value comes from the same code and supercells as its levels, with no dispersion forces. The rev-vdW-DF2 value comes from single points in VASP on r²SCAN's structures and spins, at each charge within 0.5 eV of the lowest in r²SCAN. HSE06's and rev-vdW-DF2's formation energies haven't been checked against measurements. HSE06's value rests on elemental Ta, and a hybrid is poorly suited to a metal with partly filled d bands.", "r²SCAN": {"program": "VASP, shifted towards our DFT code", "charge": -1, "energy_eV": 5.25}, "HSE06": {"program": "our DFT code", "charge": -1, "energy_eV": 5.4, "by_charge_with_fermi_level_at_valence_band_top_eV": {"+3": 3.95, "−1": 6.54}}, "rev-vdW-DF2": {"program": "VASP, shifted towards our DFT code", "charge": -1, "energy_eV": 5.0}, "agreement": {"on_the_sign": "they agree", "spread_eV": 0.4, "spread_as_percent_of_the_mean_size": 8}}, "explaining_quantities": {"about": "These are for the first supercell, and the charges that came out stable, except those whose energy is only an estimate. Each functional relaxes from the last one's structure, and stops once it's predicted to gain under 8 meV more (16 in r²SCAN, after its first step), so distances may be a few hundredths of an Å off its own minimum, or still the last one's. One k-point can split bonds that should be equal, by as much as 6% for a soft centre in a narrow gap, and so a splitting of that size doesn't show a real distortion. A guest's move off its site may be false too. Orbitals are Kohn–Sham ones at the supercell's one k-point, which misses the band edges, and count from that functional's own valence-band top with no correction for the cell's charge, so they aren't transition levels. The nearest atoms needn't all be bonded.", "host_band_edges_on_r²SCAN's_structure_with_the_mean_potentials_aligned": {"r²SCAN": {"valence_band_top_eV": 0.0, "conduction_band_bottom_eV": 1.58}, "HSE06": {"valence_band_top_eV": -0.42, "conduction_band_bottom_eV": 1.85}}, "host_static_permittivity_in_r²SCAN_principal_values": [33.6, 38.1, 57.0], "r²SCAN": {"moments_and_shares": "within VASP's atomic spheres", "nearest_atoms_of_the_replaced_atom_Å": {"N": [1.95, 2.03, 2.04, 2.04, 2.23, 2.26]}, "by_charge": {"+3": {"nearest_atoms_Å": {"N": [2.02, 2.03, 2.03, 2.03, 2.1, 2.76]}, "guest_off_its_site_Å": 0.51, "largest_move_of_a_host_atom_Å": 1.47, "the_cell's_moment_μB": 0, "highest_filled_orbital": {"eV": -0.27, "percent_on_the_guest": 1}, "lowest_empty_orbital": {"eV": 0.87, "percent_on_the_guest": 1}}, "-1": {"nearest_atoms_Å": {"N": [2.02, 2.08, 2.08, 2.16, 2.24, 2.36]}, "guest_off_its_site_Å": 0.07, "largest_move_of_a_host_atom_Å": 0.11, "the_cell's_moment_μB": 0, "highest_filled_orbital": {"eV": -0.18, "percent_on_the_guest": 1}, "lowest_empty_orbital": {"eV": 2.1, "percent_on_the_guest": 1}}}}, "HSE06": {"moments_and_shares": "Hirshfeld's and Voronoi's, in our DFT code", "nearest_atoms_of_the_replaced_atom_Å": {"N": [1.95, 2.03, 2.04, 2.04, 2.23, 2.25]}, "by_charge": {"+3": {"nearest_atoms_Å": {"N": [2.03, 2.03, 2.04, 2.04, 2.09, 2.76]}, "guest_off_its_site_Å": 0.52, "largest_move_of_a_host_atom_Å": 1.47, "the_cell's_moment_μB": 0, "highest_filled_orbital": {"eV": -0.29, "percent_on_the_guest": 0}, "lowest_empty_orbital": {"eV": 2.02, "percent_on_the_guest": 1}}, "-1": {"nearest_atoms_Å": {"N": [2.03, 2.08, 2.08, 2.16, 2.25, 2.36]}, "guest_off_its_site_Å": 0.07, "largest_move_of_a_host_atom_Å": 0.12, "the_cell's_moment_μB": 0, "highest_filled_orbital": {"eV": -0.2, "percent_on_the_guest": 1}, "lowest_empty_orbital": {"eV": 2.83, "percent_on_the_guest": 1}}}}, "DD-RSH-CAM": {"moments_and_shares": "Hirshfeld's and Voronoi's, in our DFT code", "nearest_atoms_of_the_replaced_atom_Å": {"N": [1.95, 2.03, 2.04, 2.04, 2.23, 2.25]}, "by_charge": {"+3": {"nearest_atoms_Å": {"N": [2.03, 2.03, 2.04, 2.04, 2.09, 2.76]}, "guest_off_its_site_Å": 0.52, "largest_move_of_a_host_atom_Å": 1.48, "the_cell's_moment_μB": 0, "highest_filled_orbital": {"eV": -0.29, "percent_on_the_guest": 0}, "lowest_empty_orbital": {"eV": 2.12, "percent_on_the_guest": 1}}, "-1": {"nearest_atoms_Å": {"N": [2.03, 2.09, 2.09, 2.16, 2.25, 2.35]}, "guest_off_its_site_Å": 0.06, "largest_move_of_a_host_atom_Å": 0.12, "the_cell's_moment_μB": 0, "highest_filled_orbital": {"eV": -0.2, "percent_on_the_guest": 1}, "lowest_empty_orbital": {"eV": 2.87, "percent_on_the_guest": 1}}}}}, "structure": {"host": {"relaxed_in": "r²SCAN", "relaxed_by": "our DFT code", "cell": {"a": 3.872, "b": 10.262, "c": 10.298}, "sites": [["Ta", "4c", 0, 0.1966, 0.25], ["Ta", "8f", 0, 0.1334, 0.56], ["N", "4c", 0, 0.763, 0.25], ["N", "8f", 0, 0.047, 0.1187], ["N", "8f", 0, 0.3079, 0.0741]], "starting_structure": "a measured one from the Crystallography Open Database"}, "defect_in_r²SCAN": {"supercell_vectors_Å": [[0.0, -10.262, 0.0], [0.0, 0.0, 10.298], [-9.681, -5.131, 0.0]], "the_16_nearest_atoms_from_the_guest_by_charge_Å": {"+3": [["N", 0.01, -1.76, -0.99], ["N", -2.02, 0.2, -0.03], ["N", 0.0, 0.81, 1.86], ["N", 2.02, 0.21, -0.03], ["N", 0.0, 1.28, -1.66], ["N", -0.03, -1.61, -2.25], ["Ta", -2.05, 1.36, 1.78], ["Ta", 2.06, 1.36, 1.77], ["Ta", -1.97, 1.95, -1.48], ["Ta", 1.97, 1.95, -1.48], ["N", 1.92, 2.85, 0.37], ["N", -1.96, 2.85, 0.37], ["Ta", -0.01, 0.28, -3.57], ["Ta", 0.0, -0.42, 3.61], ["N", 0.0, -2.31, 2.94], ["Ta", 3.88, -0.46, -0.24]], "-1": [["N", 0.0, -1.95, 0.54], ["N", -1.97, 0.64, 0.09], ["N", 1.97, 0.64, 0.09], ["N", 0.0, -0.9, -1.97], ["N", 0.0, 1.13, 1.94], ["N", 0.0, 1.85, -1.46], ["Ta", 0.0, -2.73, -1.34], ["Ta", -1.95, 1.77, 1.91], ["Ta", 1.97, 1.77, 1.91], ["Ta", -0.01, 0.64, -3.25], ["Ta", 1.93, 2.4, -1.3], ["Ta", -1.93, 2.4, -1.3], ["N", 0.0, -1.84, 3.23], ["Ta", 0.0, 0.02, 3.82], ["Ta", 0.01, -3.38, 1.86], ["Ta", -3.86, 0.01, -0.08]]}}}, "notes": {"on all the methods": ["Charges from +3 to −3 were calculated, in a supercell of 80 atoms whose images lie 10.3 Å apart. There, at one mean-value k-point, away from Γ, VASP relaxed 111 defect structures with PBEsol, and then, with r²SCAN, the best at each charge that the defect held. A relaxation stops, often at its first step in the second functional, once it is predicted to gain under 4 meV more in the first or 8 meV in the second (16 after its first step), and that gain is counted. One that runs out of steps may have up to 50 meV left. The size correction (after Kumagai and Oba) uses a static permittivity of 34 to 57 by axis. Of the structures in PBEsol, 28 began from random distortions on the reported site, at charges of +3, +2 and −1, and 19 of these came to no usable end. Where PBEsol left other forms near the best there, the lowest few were relaxed in r²SCAN too. Last, four in PBEsol began from the best structure of a nearby charge. That stage found no clearly lower state that is counted. Since the first supercell's size can decide between close structures, one more of them, at a charge of +3, was relaxed in r²SCAN in a larger one too. For the charge +3 such a structure lies 0.12 eV (5% of HSE06's gap) below the earlier choice there, and 0.06 eV above it in the first supercell. It takes that one's place in both cells. A structure that was replaced didn't go on to the hybrids, in which it could be the lower. Each of two sites of Ta had its own search through the charges. The numbers here are for the site Ta2, on which the defect costs least in r²SCAN, to within 0.05 eV, at a charge of +3.", "The levels on the other site are only for information, and are from r²SCAN's energies in the first supercell, counted from HSE06's valence-band top. On Ta1 it costs 0.16 eV less in mid-gap, and has (0/−1) shallow, under 0.01 eV from the valence-band top by a hydrogen-like model.", "This Sn has no valence electron left to give once the defect's charge is −1, so at +3 the further holes are on the host's atoms.", "Only the nearest neighbours are listed, so longer bonds may be left out.", "An element's sites are numbered in the order in which the structure lists them.", "Every value leaves out spin–orbit coupling, which in r²SCAN hardly changes the host's gap.", "The host was relaxed with its symmetry kept. On a coarser k-mesh that both codes took, VASP's gap with the supercell's PAW files differs from our DFT code's in HSE06 by −0.074 eV (−3.2%), and in DD-RSH-CAM by −0.147 eV (−6.4%). The conduction-band bottom is set by our DFT code's gap, so depths below it from VASP's cells would change by as much against VASP's own.", "DD-RSH-CAM's share of exact exchange comes from the electronic permittivity in r²SCAN, and wasn't made self-consistent. Fitted to the screening in the random-phase approximation on r²SCAN's bands, its inverse range is 1.43 Å⁻¹.", "The search can still miss a lower structure. In 91 settled defects of a random sample, twelve further random starting structures at each charge that they held lowered the least energy at some Fermi level by over 0.1 eV in 11, in r²SCAN's first supercell. The median of those falls was 0.4 eV (17% of the gap), and the largest 1.9 eV. Counting unstable charges too, 27 of 424 states fell by over 0.1 eV. This record's values include no such further random structures.", "To scale any error here, 0.1 eV is 4.4% of this crystal's gap in HSE06. The tests and other runs of ours that the methods' notes cite mostly used earlier builds of the programs."], "on r²SCAN": ["Aligned by the mean electrostatic potential, HSE06's valence-band top lies 0.42 eV below r²SCAN's, and its conduction-band bottom 0.26 eV above r²SCAN's, whose gap is 1.58 eV with the supercell's settings. Unless it is said below, a deep level stays put while those edges move, so its depth changes by that edge's shift.", "With r²SCAN, VASP also relaxed the states that are stable or nearly so in a larger supercell, of 160 atoms whose images lie 12.9 Å apart, and corrected them likewise. That changed their energies by −0.08 eV at +3, −0.03 eV at +2, −0.05 eV at +1, +0.04 eV at 0 and +0.01 eV at −1. The results include those changes, while the structures are the first cell's. Any other charge takes the change of the nearest one that was repeated, or of that one's earlier structure where the larger cell chose another. Counting from the valence-band top, and with the structures that the larger cell chose, the first cell alone gave (+3/−1) at 0.43 eV.", "The level (+3/−1) takes more than one electron at once (negative U), and there the charge +2 lies 0.44 eV higher, +1 lies 1.18 eV higher and 0 lies 0.36 eV higher with its hole self-trapped (and its self-interaction taken out).", "At a charge of −1, it has 6 N at 2.02 to 2.36 Å, where Ta had 6 N at 1.95 to 2.26 Å. At a charge of +3, it has 5 N at 2.02 to 2.10 Å, where Ta had 6 N at 1.95 to 2.26 Å (of which 1 N is now 2.76 Å away), and lies 0.5 Å off the site, and one N atom has moved 1.5 Å off its site, and two N have formed a bond of 1.27 Å.", "By these energies the crystal can't form from N₂ at 1000 K and 1 bar (−1.03 eV for N), so the growth that needs the least of that gas is taken, whether or not it is the best.", "These further numbers aren't settled. The distortion that traps the hole costs 0.56 eV, so that its light would peak at 1.61 eV.", "With the Fermi level at the valence-band top, the formation energy is 4.92 eV at a charge of +1 and 4.55 eV at 0. By these runs those charges are never stable.", "The chemical potentials rest on energies at 0 K in r²SCAN, by our DFT code, of the elements, the host and any competing phases, each relaxed within its symmetry and searched for lower magnetic states in small cells. Those phases were picked from lists of known and predicted crystals by earlier calculations and learned potentials' estimates, so one may have been missed. Unmeasured cells that seem to be only the host with a little of the guest weren't counted.", "The potentials depend on a compound of which our lists have no measured structure. If it isn't really so stable, the defect would usually cost less."], "on HSE06": ["Our DFT code then relaxed the perfect cell and six of the defect's structures in HSE06, on the same lattice. The perfect cell's atoms moved by up to 0.01 Å, which gained 0.03 eV, and the defect's structures were given the same moves beforehand. The valence-band top and the gap of 2.27 eV are HSE06's by our DFT code for the crystal's own cell, whose atoms were relaxed likewise, but on a k-mesh and with its symmetry kept. That hardly changed the gap.", "At each structure's end our DFT code searched for a lower electronic state, with the net spin free. The atoms were held in that search, so it can miss a state that is lower only once they have moved. For the states that count it found none more than 0.03 eV lower.", "With r²SCAN, VASP also relaxed the states that are stable or nearly so in a larger supercell, of 160 atoms whose images lie 12.9 Å apart, and corrected them likewise. That changed their energies by −0.08 eV at +3, −0.03 eV at +2, −0.05 eV at +1, +0.04 eV at 0 and +0.01 eV at −1. HSE06 wasn't run in that cell, and its energies at those charges are given the same changes. Any other charge takes the change of the nearest one that was repeated, or of that one's earlier structure where the larger cell chose another.", "As the Fermi level rises through the gap, the defect's charge goes from +3 to −1. (+3/−1) lies 0.65 eV above the valence-band top and 1.63 eV below the conduction-band bottom. It takes more than one electron at once (negative U), and there the charge +2 lies 0.39 eV higher, +1 lies 1.18 eV higher and 0 lies 0.48 eV higher.", "Counting from the valence-band top, the study from r²SCAN's energies, in the same gap, has (+3/−1) at 0.46 eV.", "At a charge of −1, it has 6 N at 2.03 to 2.36 Å, where Ta had 6 N at 1.95 to 2.25 Å. At a charge of +3, it has 5 N at 2.03 to 2.09 Å, where Ta had 6 N at 1.95 to 2.25 Å (of which 1 N is now 2.76 Å away), and lies 0.5 Å off the site, and one N atom has moved 1.5 Å off its site, and two N have formed a bond of 1.24 Å.", "The defect's own relaxation in HSE06 gained 0.04 eV at +3, 0.02 eV at +2, 0.02 eV at +1, 0.04 eV at 0 and 0.00 eV at −1.", "The following capture's numbers are only for information, and aren't settled, since one of its two states isn't counted as stable. At a charge of 0 the defect can capture an electron from the conduction-band bottom, which frees 2.10 eV. The atoms then move, by 2.2 amu^½ Å in mass-weighted distance, and give 0.73 eV to phonons, so the emission peaks at 1.37 eV. Of that relaxation, 0.16 eV is the correction for the cell's size, mostly for the ions' polarisation beyond it. The motion and its forces are only those within the cell. By the forces that set off that motion, the phonons' mean energy is 56 meV, and so the Huang–Rhys factor is 13. That makes the band 0.48 eV wide at half its height in the cold, and 0.53 eV at 300 K. The two states' parabolas cross 0.65 eV up, which is the classical barrier to capture without light. Any error in HSE06's gap passes into these energies. This capture is at the level (0/−1), 0.17 eV above the valence-band top and 2.10 eV below the conduction-band bottom. That isn't among the levels above, since the state at a charge of 0 misses being stable by 0.48 eV where it comes nearest. In that state, with one unpaired electron and 50% of the atoms' spin on one N, it has 6 N at 2.01 to 2.34 Å, where Ta had 6 N at 1.95 to 2.25 Å."], "on DD-RSH-CAM": ["Our DFT code then relaxed the perfect cell and six of the defect's structures in DD-RSH-CAM, on the same lattice. The perfect cell's atoms moved by up to 0.01 Å, which gained 0.04 eV, and the defect's structures were given the same moves beforehand. The valence-band top and the gap of 2.31 eV are DD-RSH-CAM's by our DFT code for the crystal's own cell, whose atoms were relaxed likewise, but on a k-mesh and with its symmetry kept. That widened the gap by 0.01 eV. DD-RSH-CAM's share of exact exchange falls from 100% at short range to 11% at long range, which is the inverse of the crystal's electronic permittivity, and is half way between at 0.3 Å. Where a band edge is made of d levels whose shell isn't full, DD-RSH-CAM's gap can be far too wide: by 1 to 3 eV in the monoxides from MnO to NiO (Liu et al., 2020, J. Phys.: Condens. Matter 32, 015502). In our tests it is 0.7 eV too wide in TiO₂, whose shell is empty, and in LiCoO₂, whose cobalt has no moment, it is 6.5 eV where HSE06 gives 4.2.", "At each structure's end our DFT code searched for a lower electronic state, with the net spin free. The atoms were held in that search, so it can miss a state that is lower only once they have moved. For the states that count it found none more than 0.03 eV lower.", "With r²SCAN, VASP also relaxed the states that are stable or nearly so in a larger supercell, of 160 atoms whose images lie 12.9 Å apart, and corrected them likewise. That changed their energies by −0.08 eV at +3, −0.03 eV at +2, −0.05 eV at +1, +0.04 eV at 0 and +0.01 eV at −1. DD-RSH-CAM wasn't run in that cell, and its energies at those charges are given the same changes. Any other charge takes the change of the nearest one that was repeated, or of that one's earlier structure where the larger cell chose another.", "As the Fermi level rises through the gap, the defect's charge goes from +3 to −1. (+3/−1) lies 0.73 eV above the valence-band top and 1.58 eV below the conduction-band bottom. It takes more than one electron at once (negative U), and there the charge +2 lies 0.40 eV higher, +1 lies 1.23 eV higher and 0 lies 0.45 eV higher.", "Counting from the valence-band top, the study from r²SCAN's energies, in HSE06's gap of 2.3 eV, has (+3/−1) at 0.46 eV. That puts (+3/−1) 1.81 eV below HSE06's conduction-band bottom.", "At a charge of −1, it has 6 N at 2.03 to 2.35 Å, where Ta had 6 N at 1.94 to 2.25 Å. At a charge of +3, it has 5 N at 2.03 to 2.09 Å, where Ta had 6 N at 1.94 to 2.25 Å (of which 1 N is now 2.76 Å away), and lies 0.5 Å off the site, and one N atom has moved 1.5 Å off its site, and two N have formed a bond of 1.23 Å.", "The defect's own relaxation in DD-RSH-CAM gained 0.05 eV at +3, 0.02 eV at +2, 0.02 eV at +1, 0.05 eV at 0 and 0.01 eV at −1.", "The following capture's numbers are only for information, and aren't settled, since one of its two states isn't counted as stable. At a charge of 0 the defect can capture an electron from the conduction-band bottom, which frees 2.03 eV. The atoms then move, by 2.3 amu^½ Å in mass-weighted distance, and give 0.75 eV to phonons, so the emission peaks at 1.29 eV. Of that relaxation, 0.16 eV is the correction for the cell's size, mostly for the ions' polarisation beyond it. The motion and its forces are only those within the cell. By the forces that set off that motion, the phonons' mean energy is 55 meV, and so the Huang–Rhys factor is 13. That makes the band 0.48 eV wide at half its height in the cold, and 0.54 eV at 300 K. The two states' parabolas cross 0.56 eV up, which is the classical barrier to capture without light. Any error in DD-RSH-CAM's gap passes into these energies. This capture is at the level (0/−1), 0.28 eV above the valence-band top and 2.03 eV below the conduction-band bottom. That isn't among the levels above, since the state at a charge of 0 misses being stable by 0.45 eV where it comes nearest. In that state, with one unpaired electron and 52% of the atoms' spin on one N, it has 6 N at 2.01 to 2.34 Å, where Ta had 6 N at 1.94 to 2.25 Å."]}, "run_times": ["HSE06 single point, with a search for lower states, in our DFT code, 2 runs (80 atoms): 522 to 618 s each on 8 vCPUs (AMD EPYC, Intel Xeon).", "HSE06 relaxation, with a search for lower states, in our DFT code, 7 runs (80 atoms): 414 to 2,408 s each on 8 vCPUs (AMD EPYC, Intel Xeon).", "HSE06 band edges of the host in our DFT code (16 atoms): 33 s on 16 vCPUs (AMD EPYC).", "HSE06 relaxation of the host's own cell in our DFT code (16 atoms): 104 s on 8 vCPUs (AMD EPYC).", "HSE06 band edges of the host in our DFT code (16 atoms): 78 s on 8 vCPUs (AMD EPYC).", "DD-RSH-CAM single point, with a search for lower states, in our DFT code, 2 runs (80 atoms): 354 to 937 s each on 8 vCPUs (AMD EPYC).", "DD-RSH-CAM relaxation, with a search for lower states, in our DFT code, 7 runs (80 atoms): 778 to 7,632 s each on 8 vCPUs (AMD EPYC, Intel Xeon).", "DD-RSH-CAM band edges of the host in our DFT code (16 atoms): 43 s on 16 vCPUs (AMD EPYC).", "DD-RSH-CAM relaxation of the host's own cell in our DFT code (16 atoms): 138 s on 8 vCPUs (AMD EPYC).", "DD-RSH-CAM band edges of the host in our DFT code (16 atoms): 245 s on 8 vCPUs (Intel Xeon).", "HSE06 single point of a reference in our DFT code, 2 runs (1 to 2 atoms): 26 to 34 s each on 8 vCPUs (AMD EPYC).", "r²SCAN single point, with a search for lower states, in our DFT code, 3 runs (80 atoms): 58 to 152 s each on 8 vCPUs (AMD EPYC, Intel Xeon).", "r²SCAN single point of a reference in our DFT code, 2 runs (1 to 2 atoms): 5 s each on 8 vCPUs (AMD EPYC)."]}